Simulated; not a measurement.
{"material": "amorphous Si₉₀H₁₀ at 2.382 g/cm³", "nominal_atomic_percent": {"H": 10.0, "Si": 90.0}, "how_its_cells_were_made": "Learned potentials (NEPs) cooled 6 melts of about 107 atoms (starting temperature 1900 to 2200 K) at 4.2 to 300 K/ps, at the stated density. Of several coolings of each, the amorphous one of lowest energy was annealed by the learned potential PET-MAD. The amorphous ones were 2 from NEP89 and 4 from the NEP fitted to PBEsol. VASP, in r²SCAN+rVV10 without spin, then relaxed each glass's atoms at 0 K. Springs hindered gas molecules from forming while it was hot. The density is an input. So fast a quench leaves far more dangling bonds than a real film has, and the composition may really crystallise or unmix.", "cell": "Number 3 of 6. One cell's values scatter about the glass's.", "atoms_in_the_cell": {"H": 10, "Si": 96}, "structure": {"method": "A learned potential's quench, last relaxed in r²SCAN+rVV10 by our DFT code.", "cubic_cell_side_angstrom": 12.356, "positions_angstrom": {"H": [[2.58, 3.56, 7.6], [12.13, 8.11, 5.3], [6.69, 7.77, 0.32], [1.6, 11.33, 6.71], [0.1, 0.81, 6.36], [12.32, 2.77, 7.76], [1.08, 2.59, 5.84], [8.67, 2.17, 7.06], [11.76, 12.19, 1.94], [6.03, 5.73, 0.52]], "Si": [[9.76, 9.09, 6.62], [2.05, 3.53, 0.98], [11.3, 1.22, 1.6], [9.22, 2.99, 8.25], [4.1, 5.4, 5.71], [3.17, 5.01, 7.78], [8.46, 8.96, 4.71], [4.04, 12.01, 5.51], [2.33, 8.9, 5.13], [7.5, 7.4, 10.4], [0.92, 0.12, 7.38], [3.66, 2.39, 7.04], [9.84, 6.92, 7.39], [2.34, 4.31, 11.11], [8.93, 1.08, 1.49], [3.54, 11.78, 9.45], [7.65, 6.12, 6.88], [11.05, 10.55, 5.13], [4.3, 10.09, 2.18], [2.22, 1.11, 0.43], [10.99, 5.72, 0.54], [1.7, 2.1, 10.71], [5.59, 7.13, 6.44], [2.83, 6.74, 4.28], [6.74, 11.27, 7.21], [10.47, 2.4, 5.07], [5.07, 1.51, 4.46], [11.77, 1.86, 11.72], [11.68, 5.64, 6.68], [10.8, 5.09, 10.54], [7.64, 11.95, 2.83], [9.53, 10.48, 3.34], [8.0, 9.7, 10.6], [5.38, 0.23, 10.61], [8.82, 1.04, 9.44], [3.69, 3.36, 4.44], [6.07, 2.25, 11.54], [4.27, 8.45, 7.86], [9.57, 7.05, 3.9], [6.96, 2.04, 5.57], [8.41, 3.34, 4.39], [8.93, 4.58, 0.61], [10.07, 10.25, 11.61], [9.7, 6.93, 9.67], [5.59, 0.83, 2.35], [9.73, 7.49, 1.63], [0.46, 9.99, 1.83], [7.34, 4.31, 8.3], [1.17, 6.19, 7.98], [6.59, 10.27, 1.6], [6.18, 8.52, 4.73], [5.09, 7.5, 9.84], [6.65, 0.71, 8.69], [2.41, 1.26, 8.66], [10.55, 9.63, 1.45], [3.64, 8.14, 1.1], [8.26, 1.37, 11.63], [4.31, 6.41, 2.48], [1.95, 8.33, 7.47], [9.81, 3.13, 11.35], [6.44, 6.78, 3.22], [5.93, 2.62, 7.55], [11.99, 11.42, 8.9], [0.91, 6.32, 3.07], [4.19, 5.26, 9.9], [0.72, 9.41, 9.21], [0.69, 5.66, 10.21], [1.09, 11.4, 0.04], [6.12, 10.62, 11.65], [4.5, 10.79, 7.53], [8.0, 3.13, 2.13], [9.89, 11.87, 8.11], [9.95, 0.16, 5.82], [0.11, 4.48, 1.93], [1.35, 7.92, 1.37], [0.18, 7.21, 11.86], [11.17, 3.42, 7.06], [7.44, 8.06, 1.57], [11.26, 8.53, 10.49], [1.59, 2.3, 4.47], [4.31, 9.03, 11.42], [4.37, 9.94, 4.49], [5.77, 2.9, 1.39], [6.22, 4.21, 10.3], [2.37, 10.24, 10.74], [3.96, 4.12, 2.2], [11.56, 11.98, 11.09], [11.72, 6.81, 4.69], [2.21, 0.06, 4.09], [7.14, 5.62, 11.88], [0.84, 10.48, 4.12], [3.49, 12.29, 2.02], [11.97, 2.66, 3.29], [7.94, 5.57, 4.61], [7.7, 12.22, 5.26], [8.42, 10.09, 8.26]]}}, "density": {"method": "It's an input.", "g_per_cm3": 2.38}, "pressure": {"method": "The static pressure at that density, in r²SCAN+rVV10 by our DFT code.", "known_error": "It was within 1.5 GPa of VASP's in 19 films. It depends on the quench, and isn't a prediction of a deposited film's stress.", "gpa": 3.4}, "thermal_conductivity": {"method": "Calculated by the harmonic theory of Allen and Feldman, in r²SCAN+rVV10 without spin, by our plane-wave PAW DFT code. That relaxed the cell's atoms again at its volume, to 0.003 eV/Å, and found its force constants by perturbation theory, at 500 eV and the k-point (¼, ¼, ¼). They were interpolated to 4×4×4 wavevectors. The long-ranged forces of the Born charges are left out in this cell, where the filled and empty levels at that k-point, which may be a defect's, lie within 0.5 eV, and the levels there are smeared by 0.05 eV. A mode's diffusivity sums its couplings to the others by the heat flux, and we gave that sum's delta function a Gaussian's standard deviation of 1.2 meV, which is four spacings of the lower half of the modes. The modes have Bose–Einstein statistics, and the structure is frozen at every temperature. Anharmonicity, the long free paths of sound waves, any electrons' heat and a film's interfaces are left out.", "known_error": "It failed its check, and can read far too low. For 17 films of silicon nitride, silicon and carbon at room temperature, it gave a median 0.7 of the measured value, and 0.4 to 1.0 for eight in ten. It told them apart no better than one constant does. Hydrogenated silicon came out at a third of the measured value, and a bulk diamond-like carbon at under a tenth. Three carbon films read 0.8 to 1.5 at room temperature, and 0.4 to 0.9 at 100 K.", "cautions": ["Some of these results are doubtful; see the notes after them."], "at_300_k_w_per_m_k": 0.736, "along_x_y_and_z_at_300_k_w_per_m_k": [0.758, 0.706, 0.744], "by_temperature_w_per_m_k": {"100 K": 0.437, "150 K": 0.575, "200 K": 0.656, "250 K": 0.705, "300 K": 0.736, "400 K": 0.77, "500 K": 0.788, "600 K": 0.797}, "notes_on_the_results": {"cautions": ["In this cell, halving or doubling the Gaussian changes the value at 100 K by 15%."]}}, "run_times": ["r²SCAN+rVV10 relaxation, perturbation theory and Allen–Feldman sums in our DFT code (106 atoms): 1,341 s on 16 vCPUs (AMD EPYC)."]}